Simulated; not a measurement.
{"formula": "Ta5Nb6Au", "space_group": "Immm", "property": "relaxed structure and formation energy", "method": {"name": "r²SCAN", "program": "our DFT code", "known_error": "On alloys and other crystals with few anions or none in our tests, it missed measured formation enthalpies by 0.05 eV per atom and volumes by 1.5% on average. Its competing phases and elements may have used any of our builds. Put on one zero, their energies agreed within 0.13 meV per atom in nine of ten, but about one magnetic run in fifty ended in another state."}, "notes": ["A learned potential took the relaxation's first steps, and DFT finished it. No distortion of lower symmetry was looked for, except any that an order of spins or orbitals brings, so the crystal may be unstable against one.", "The values with spin–orbit coupling rest on a further run, with no atom moved. All the others leave it out. In our tests on six compounds, our DFT code and VASP differed by 0.01 eV per atom on average in the coupling's effect on the formation energy.", "The hull is built from a list of measured and predicted phases of these elements, in the same method. Most of those were relaxed by a learned potential and then loosely by DFT, which in a few left the potential's cell as it was.", "In our tests the cohesive energies of 22 transition metals missed by 0.4 eV per atom on average, and a compound carries its elements' errors in proportion.", "The states at the Fermi level are averaged over about 0.1 eV.", "A label such as Ta1 counts that element's sites, in the structure's order.", "The formation energy is relative to bcc Ta, bcc Nb and fcc Au.", "Our list of phases has no other structure of this formula, so none was compared."], "structure": {"cell": {"a": 4.731, "b": 6.587, "c": 13.793}, "sites": [["Ta", "2a", 0, 0, 0], ["Ta", "4i", 0, 0, 0.3333], ["Ta", "4j", 0.5, 0, 0.1661], ["Nb", "4h", 0, 0.2561, 0.5], ["Nb", "8l", 0, 0.2456, 0.1692], ["Au", "2d", 0.5, 0, 0.5]], "relaxed_in": "r²SCAN", "before_relaxation": {"source": "a calculated one from the Alexandria database", "space_group": "Immm", "cell": {"a": 4.726, "b": 6.632, "c": 13.903}, "sites": [["Ta", "2a", 0, 0, 0], ["Ta", "4i", 0, 0, 0.3337], ["Ta", "4j", 0.5, 0, 0.1665], ["Nb", "4h", 0, 0.2581, 0.5], ["Nb", "8l", 0, 0.2453, 0.1693], ["Au", "2d", 0.5, 0, 0.5]]}}, "values": {"formation_energy_eV_per_atom": -0.031, "energy_above_hull_meV_per_atom": 31, "cohesive_energy_eV_per_atom": 6.85, "band_gap_eV": 0.0, "states_at_fermi_level_per_eV_per_atom": 0.9, "unenhanced_sommerfeld_coefficient_mJ_per_K2_per_mol_of_atoms": 2.12, "density_g_per_cm3": 12.82, "volume_Å3_per_atom": 17.91, "magnetic_order": "none", "formation_energy_with_spin_orbit_eV_per_atom": -0.041, "band_gap_with_spin_orbit_eV": 0.0, "states_at_fermi_level_with_spin_orbit_per_eV_per_atom": 0.91, "dimensions_of_bonding": 3, "is_polar": false, "nearest_neighbours_Å": {"Ta–Nb": 2.78, "Nb–Au": 2.87}, "neighbours": {"Ta1": "8 Nb (4 at 2.84 and 4 at 2.86 Å), 4 Ta at 3.29 Å and 2 Au at 3.29 Å", "Ta2": "8 Nb (2 at 2.78, 2 at 2.85 and 4 at 2.90 Å), 4 Ta (2 at 3.29 and 2 at 3.30 Å) and 2 Au at 3.30 Å", "Ta3": "8 Nb (2 at 2.80, 2 at 2.82 and 4 at 2.87 Å) and 6 Ta (4 at 3.29 and 2 at 3.30 Å)", "Nb1": "6 Ta (2 at 2.80, 2 at 2.85 and 2 at 2.86 Å), 2 Au at 2.91 Å and 6 Nb (1 at 3.21, 4 at 3.32 and 1 at 3.37 Å)", "Nb2": "7 Ta at 2.78 to 2.90 Å, 1 Au at 2.87 Å and 6 Nb at 3.23 to 3.35 Å", "Au": "8 Nb (4 at 2.87 and 4 at 2.91 Å) and 6 Ta (2 at 3.29 and 4 at 3.30 Å)"}, "lowest_mixture_of_other_formulas": [{"formula": "Ta", "space_group": "P-42_1m", "share_of_atoms": 0.378, "formation_energy_eV_per_atom": -0.01, "lies_below_the_elements_reference": true, "structure_is_from": "the Materials Project"}, {"formula": "TaNb12Au3", "space_group": "Pmmm", "share_of_atoms": 0.356, "formation_energy_eV_per_atom": -0.121, "structure_is_by_analogy": true}, {"formula": "TaNb14Au", "space_group": "P4/mmm", "share_of_atoms": 0.267, "formation_energy_eV_per_atom": -0.057, "structure_is_from": "Alexandria"}], "energy_above_that_mixture_meV_per_atom": 31}, "notes_on_the_results": {"notes": ["No lower state came from starting with parallel or opposed spins."]}, "run_times": {"relaxation_and_ground_state": ["The learned potential PET-MAD, first guess at the structure, which DFT may not use (12 atoms): 9 s on 4 vCPUs (AMD EPYC).", "Our DFT code, r²SCAN single point, 16 runs (12 atoms): from 14 s (160 k-points, light settings) to 39 s (160 k-points, spin-polarised, light settings) on 4 vCPUs (AMD EPYC), summing to 6.7 min.", "Our DFT code, r²SCAN single point, 4 runs: from 12 s (12 atoms, 432 k-points) to 26 s (24 atoms, 80 k-points, spin-polarised, light settings) on 16 vCPUs (AMD EPYC), summing to 73 s.", "Our DFT code, r²SCAN relaxation, 2 runs (12 atoms): 13 s (200 k-points, 6 steps) and 14 s (432 k-points, 5 steps) on 16 vCPUs (AMD EPYC).", "Our DFT code, r²SCAN single point with band energies (12 atoms, 192 k-points, bands at 175 k-points): 16 s on 16 vCPUs (AMD EPYC).", "Our DFT code, r²SCAN single point with density of states (12 atoms, 135 k-points, 1,080-point k-mesh for the density of states): 14 s on 16 vCPUs (AMD EPYC).", "Our DFT code, r²SCAN+SOC single point with density of states (12 atoms, 135 k-points, 1,080-point k-mesh for the density of states): 45 s on 16 vCPUs (AMD EPYC).", "Together these used 74 vCPU-minutes."]}}